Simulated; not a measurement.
{"material": "P4/mmm NbRu(101) on Fm-3m Pd(110)", "family": "joints between two conductors", "design": {"substrate": "Pd", "film": "NbRu", "fit": 1}, "method": "One abrupt interface between two stoichiometric slabs in vacuum, at 0 K, with the film strained to the substrate. Indices are on the axes of each space group's standard setting. Each crystal was relaxed beforehand in r²SCAN+rVV10 in VASP. The learned potential PET-MAD ranked its faces and endings, and with D3 chose the arrangement, and but for magnetic metals and some other magnets set the film's thinning and inner displacements and each slab's far face, which DFT holds as they are. r²SCAN+rVV10 in our DFT code (PAW, 480 eV, dipole correction) relaxed up to 6 Å on each side of the interface, and the same atoms of each slab alone, for up to three pairs of endings. The values are those of the pair with the highest work of separation less the cost of its two cuts, which is the potential's less what the bare slabs gain in DFT.", "check_against_measurements": {"summary": "The works were compared with published values for 30 pairs. The 6 pairs of solid elements, whose values rest on estimated surface energies, were 0.27 J/m² off (root mean square), but the 24 of a metal on a carbide, nitride or boride, mostly measured as liquid drops and then raised by 28% (the median by which the solid metals' calculated surface energies exceed their liquids' measured surface tensions), were 1.3 J/m² too high on average, and their differences hardly beat predicting none (1.15 against 1.26 J/m²). The work functions of 41 faces, nearly all of elements, were 0.31 eV off, and 0.11 eV too low on average. Works between other compounds, and the distance, are unchecked. About a fifth of the library was added after this comparison: most of its magnets, ordered alloys and semimetals, every crystal of over 24 atoms, and those with Pr, Nd or a noble gas.", "properties": {"work of separation": {"bar": "missed, with an error in a change of 1.18 J/m², against a bar of 0.45 and 1.44 for predicting no change", "least_change_taken_as_resolved": "1.45 J/m²"}, "contact potential": {"bar": "missed, with an error in a change of 0.41 eV, against a bar of 0.30 and 0.82 for predicting no change", "least_change_taken_as_resolved": "0.45 eV"}}}, "warnings": ["Nothing tests how far the two crystals would react in time, or whether this interface could be grown. Other faces, endings or oxygen contents can give very different values."], "substrate": {"formula": "Pd", "space_group": "Fm-3m", "lattice_lengths_A": [3.897, 3.897, 3.897], "face": "(110)", "cells_in_the_ending": 1, "outer_planes_before_relaxing": "Pd, Pd at 1.4 Å, Pd at 2.8 Å", "bare_work_function_eV": 4.86}, "film": {"formula": "NbRu", "space_group": "P4/mmm", "lattice_lengths_A": [3.039, 3.039, 3.399], "face": "(101)", "cells_in_the_ending": 1, "outer_planes_before_relaxing": "NbRu, NbRu at 2.3 Å", "on_the_relaxed_bare_face": "each element's outermost atom lies at a depth of 0.0 Å for Nb and 0.3 Å for Ru", "note": "The lattice lengths are the unstrained crystal's, and the bare levels the strained film's.", "bare_work_function_eV": 4.35}, "fit": "3 cells of NbRu(101) on 4 of Pd(110), with [1-1-1] along [1-10], in 43.0 Å² and 72 atoms; the film is strained by +4.7% and −1.3% in the plane and −2.1% along its normal", "values": {"work_of_separation_J_per_m2": 4.74, "shortest_distance_across_A": 2.44, "contact_potential_eV": -0.51}, "standard_errors": {}, "definitions": {"work_of_separation_J_per_m2": "The energy to part the interface into two relaxed slabs, with the film still strained.", "shortest_distance_across_A": "The shortest distance between an atom of the substrate and one of the film.", "contact_potential_eV": "The film's work function less the substrate's, on the bare faces that join."}, "search": ["the learned potential PET-MAD, with D3's dispersion, relaxed 32 placings, and has a work of separation of 4.92 J/m² for this one", "NbRu ends, before relaxing and in one cell of its face, in NbRu, NbRu at 2.3 Å"], "other_endings": [], "bonding": "shortest distance across 2.44 Å (Nb–Pd, the film's atom first); contacts within 1.17 times their covalent radii and 0.7 Å of both atoms' shortest: Nb–Pd 14.0 per nm² at 2.44–2.67 Å, Ru–Pd 14.0 per nm² at 2.63–2.88 Å", "structure": {"cell_A": [[5.512, 0.0, 0.0], [0.0, 7.794, 0.0], [0.0, 0.0, 38.4]], "symbols": "Pd Pd Pd Pd Pd Pd Pd Pd Pd Pd Pd Pd Pd Pd Pd Pd Pd Pd Pd Pd Pd Pd Pd Pd Pd Pd Pd Pd Pd Pd Pd Pd Pd Pd Pd Pd Nb Ru Nb Ru Nb Ru Nb Ru Nb Ru Nb Ru Nb Ru Nb Ru Nb Ru Nb Ru Nb Ru Nb Ru Nb Ru Nb Ru Nb Ru Nb Ru Nb Ru Nb Ru", "substrate_atoms": 36, "positions_from_the_learned_potential_A": [[0.01, 7.79, 7.21], [1.38, 1.95, 8.48], [0.01, 0.0, 9.89], [1.38, 1.95, 11.26], [0.0, 0.0, 12.61], [1.38, 1.95, 13.99], [5.51, 7.79, 15.35], [1.39, 1.91, 16.73], [5.34, 0.1, 18.07], [0.01, 3.9, 7.21], [1.38, 5.85, 8.48], [0.01, 3.9, 9.89], [1.38, 5.85, 11.26], [0.0, 3.9, 12.61], [1.38, 5.84, 14.0], [0.01, 3.9, 15.36], [1.35, 5.84, 16.8], [0.17, 3.79, 18.08], [2.76, 7.79, 7.21], [4.14, 1.95, 8.48], [2.76, 0.0, 9.89], [4.13, 1.95, 11.26], [2.76, 0.0, 12.61], [4.13, 1.95, 13.99], [2.76, 7.77, 15.36], [4.12, 1.98, 16.73], [2.65, 7.77, 18.06], [2.76, 3.9, 7.21], [4.14, 5.85, 8.48], [2.76, 3.9, 9.89], [4.13, 5.85, 11.26], [2.76, 3.9, 12.61], [4.14, 5.85, 14.0], [2.76, 3.92, 15.36], [4.16, 5.85, 16.79], [2.87, 3.93, 18.06], [2.81, 5.84, 31.19], [1.9, 0.62, 30.99], [0.97, 7.13, 28.95], [3.73, 7.13, 28.99], [2.77, 5.85, 26.73], [1.86, 0.65, 26.73], [0.94, 7.17, 24.57], [3.69, 7.17, 24.53], [2.77, 5.86, 22.33], [1.88, 0.66, 22.29], [1.03, 7.06, 20.04], [3.84, 7.13, 20.34], [4.64, 0.65, 31.19], [3.74, 3.22, 30.99], [2.81, 1.94, 28.95], [0.06, 1.93, 28.99], [4.61, 0.65, 26.73], [3.69, 3.25, 26.73], [2.77, 1.96, 24.55], [0.01, 1.95, 24.51], [4.62, 0.7, 22.28], [3.67, 3.25, 22.26], [2.73, 1.96, 19.69], [0.1, 1.94, 20.28], [0.97, 3.25, 31.19], [0.07, 5.82, 30.99], [4.64, 4.54, 28.95], [1.89, 4.53, 28.99], [0.94, 3.25, 26.73], [0.02, 5.85, 26.73], [4.6, 4.54, 24.56], [1.86, 4.54, 24.53], [0.93, 3.24, 22.29], [0.01, 5.86, 22.42], [4.49, 4.67, 20.03], [1.69, 4.59, 20.34]], "relaxed_positions_A": [[0.01, 7.79, 7.21], [1.38, 1.95, 8.48], [0.01, 0.0, 9.89], [1.38, 1.95, 11.26], [0.0, 0.0, 12.61], [1.38, 1.95, 13.99], [5.51, 7.78, 15.36], [1.38, 1.93, 16.72], [5.35, 0.1, 18.09], [0.01, 3.9, 7.21], [1.38, 5.85, 8.48], [0.01, 3.9, 9.89], [1.38, 5.85, 11.26], [0.0, 3.9, 12.61], [1.37, 5.84, 14.0], [-0.01, 3.92, 15.36], [1.35, 5.85, 16.83], [0.13, 3.79, 18.1], [2.76, 7.79, 7.21], [4.14, 1.95, 8.48], [2.76, 0.0, 9.89], [4.13, 1.95, 11.26], [2.76, 0.0, 12.61], [4.13, 1.95, 13.99], [2.76, 7.77, 15.37], [4.11, 1.98, 16.72], [2.64, 7.81, 18.1], [2.76, 3.9, 7.21], [4.14, 5.85, 8.48], [2.76, 3.9, 9.89], [4.13, 5.85, 11.26], [2.76, 3.9, 12.61], [4.13, 5.85, 14.0], [2.74, 3.93, 15.37], [4.14, 5.85, 16.82], [2.85, 3.89, 18.09], [3.27, 5.53, 31.25], [2.37, 0.31, 31.04], [1.43, 6.82, 29.01], [4.19, 6.82, 29.04], [3.24, 5.54, 26.79], [2.32, 0.34, 26.79], [0.95, 7.16, 24.65], [3.7, 7.18, 24.45], [2.74, 5.89, 22.39], [1.83, 0.68, 22.29], [1.0, 7.09, 20.08], [3.81, 7.13, 20.35], [5.11, 0.34, 31.25], [4.2, 2.91, 31.04], [3.27, 1.63, 29.01], [0.52, 1.62, 29.04], [5.08, 0.34, 26.79], [4.16, 2.94, 26.79], [2.78, 1.96, 24.66], [0.02, 1.95, 24.43], [4.57, 0.72, 22.31], [3.64, 3.28, 22.26], [2.7, 1.98, 19.81], [0.07, 1.95, 20.28], [1.43, 2.94, 31.25], [0.53, 5.51, 31.04], [5.11, 4.23, 29.01], [2.36, 4.22, 29.04], [1.4, 2.94, 26.79], [0.48, 5.54, 26.79], [4.62, 4.54, 24.66], [1.86, 4.54, 24.44], [0.89, 3.27, 22.32], [-0.01, 5.88, 22.4], [4.48, 4.67, 20.06], [1.68, 4.62, 20.34]], "largest_force_eV_per_A": 0.034}, "run_times": ["structure search with the learned potential PET-MAD and D3 (72 atoms): 174 s on 16 vCPUs (AMD EPYC).", "r²SCAN+rVV10 relaxation of a slab in our DFT code, 3 runs (36 to 72 atoms): 40 to 525 s each on 16 vCPUs (AMD EPYC, Intel Xeon).", "r²SCAN+rVV10 single point of a slab in our DFT code, 3 runs (36 to 72 atoms): 29 to 395 s each on 16 vCPUs (AMD EPYC, Intel Xeon)."]}